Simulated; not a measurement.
{"formula": "Ni8AlGe2", "space_group": "C2/m", "property": "electric field gradients and quadrupole couplings", "method": {"name": "r²SCAN", "program": "our DFT code", "known_error": "In our tests on 74 crystals, 83 quadrupole couplings of various elements lay typically 10% from the measured ones, and within 25% four times in five, though small ones can be far off."}, "notes": ["The gradients are for atoms at rest. Vzz is the tensor's principal value of largest size. A coupling is the size of eQVzz/h, for the isotope's tabulated quadrupole moment Q (Stone, IAEA, INDC(NDS)-0833, 2021). A site's number counts its element's sites in the structure's order.", "The gradient at Ni1, Ni2, Ni3 and Ni4 is less sure than the known error says. In our repeats of gradients over 0.3 × 10²¹ V/m² that passed our other checks, our DFT code's and VASP's sizes differed by over a quarter at 17 of 48 sites of Ni and 12 of 44 of Ir, against 4% of all others."], "caution": "Some of these results are doubtful; see the notes after them.", "values": {"sites": {"Ni1": {"Vzz_1e21_V_per_m2": 1.93, "asymmetry": 0.69, "isotope": "61Ni", "quadrupole_coupling_size_MHz": 7.56, "highest_NQR_line_MHz": 4.07}, "Ni2": {"Vzz_1e21_V_per_m2": 1.65, "asymmetry": 0.34, "isotope": "61Ni", "quadrupole_coupling_size_MHz": 6.47, "highest_NQR_line_MHz": 3.3}, "Ni3": {"Vzz_1e21_V_per_m2": -4.04, "asymmetry": 0.53, "isotope": "61Ni", "quadrupole_coupling_size_MHz": 15.8, "highest_NQR_line_MHz": 8.28}, "Ni4": {"Vzz_1e21_V_per_m2": 2.25, "asymmetry": 0.18, "isotope": "61Ni", "quadrupole_coupling_size_MHz": 8.82, "highest_NQR_line_MHz": 4.43}, "Al": {"Vzz_1e21_V_per_m2": -1.14, "asymmetry": 0.11, "Vzz_axis": "at 34° to its shortest bond (to Ni)", "isotope": "27Al", "quadrupole_coupling_size_MHz": 4.02, "highest_NQR_line_MHz": 1.2}, "Ge": {"Vzz_1e21_V_per_m2": 6.57, "asymmetry": 0.72, "isotope": "73Ge", "quadrupole_coupling_size_MHz": 31.1, "highest_NQR_line_MHz": 4.96}}}, "structure": {"cell": {"a": 12.778, "b": 3.618, "c": 5.692, "beta": 109.43}, "sites": [["Ni", "4i", 0.0914, 0, 0.4628], ["Ni", "4i", 0.1757, 0, 0.9213], ["Ni", "4i", 0.3504, 0, 0.7847], ["Ni", "4i", 0.4631, 0, 0.2684], ["Al", "2a", 0, 0, 0], ["Ge", "4i", 0.289, 0, 0.333]], "relaxed_in": "r²SCAN", "starting_structure": "a calculated one from the Alexandria database"}, "ground_state": {"method": "r²SCAN", "program": "our DFT code", "energy_above_hull_meV_per_atom": 76, "magnetic_order": "none"}, "notes_on_the_results": {"notes": ["By Löwdin's projections, Al's p orbital along the axis of Vzz holds 0.92 electrons, and the two across it 0.86 each on average. These counts move charge from anions to cations, so they compare only between sites with like neighbours, and to about 0.03 electron. In our tests an imbalance of under 0.2 electron followed the gradient poorly.", "At Ni1, Ni2, Ni3, Ni4 and Ge, a coarser mesh of k-points may change the gradient by up to a quarter, or by 0.04 × 10²¹ V/m² where it is small.", "The remaining notes are on the crystal's structure and ground state.", "Another structure of this formula, one from Alexandria in space group Immm, lies 28 meV per atom below the crystal."]}, "run_times": {"this_property": ["Our DFT code, r²SCAN single point with electric field gradients, 2 runs (11 atoms): 60 s (768 k-points) and 73 s (1,617 k-points) on 16 vCPUs (Intel Xeon).", "Our DFT code, r²SCAN single point (11 atoms, 768 k-points): 45 s on 16 vCPUs (Intel Xeon).", "Together these used 47 vCPU-minutes."]}}